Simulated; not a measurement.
{"formula": "HfS2", "space_group": "P-3m1", "property": "point defect", "of": {"defect": "interstitial S"}, "method": {"name": "HSE06 supercell at one k-point, with the atoms held where r²SCAN+rVV10 left them after a search in PBEsol, and corrected for its size", "program": "VASP 6.6.1, with our DFT code for the band gap and the permittivities, and pydefect 0.10.1 for the correction", "known_error": "This sort of defect wasn't checked systematically, but donors' levels deeper than 0.1 eV were 0.3 eV from measured ones on average, and anion vacancies' 0.5 eV."}, "notes": ["Charges from +2 to −2 were calculated, in a supercell of 54 atoms whose images lie 10.9 Å apart. There, at one mean-value k-point, away from Γ, VASP relaxed 19 defect structures with PBEsol, and then, with r²SCAN+rVV10, the best at each charge that the defect held. A relaxation stops, often at its first step in the second functional, once it is predicted to gain under 4 meV more in the first or 8 meV in the second, and that gain is counted. One that runs out of steps may have up to 50 meV left. The size correction (after Kumagai and Oba) uses a static permittivity of 5 to 36 by axis.", "Only the nearest neighbours are listed, so longer bonds may be left out.", "The remaining notes are on the crystal's structure and ground state.", "A crystal with this formula and space group has been made, but this one began from another, predicted structure, and needn't have the same arrangement of atoms.", "The gap in r²SCAN+rVV10 is typically 20 to 30% too narrow, by our tests."], "caution": "Some of these results are doubtful; see the notes after them.", "values": {"host_band_gap_eV": 1.86, "stable_charges": [2, 0], "transition_levels": [{"charges": "+2/0", "above_valence_band_eV": 0.41, "below_conduction_band_eV": 1.45}]}, "structure": {"cell": {"a": 3.63, "c": 5.88}, "sites": [["Hf", "1a", 0, 0, 0], ["S", "2d", "1/3", "2/3", 0.2446]], "relaxed_in": "r²SCAN+rVV10", "starting_structure": "a guess, made by putting other elements into another crystal's structure, and relaxing or resizing it with learned potentials"}, "ground_state": {"method": "r²SCAN+rVV10", "program": "our DFT code", "energy_above_hull_meV_per_atom": 0, "magnetic_order": "none"}, "notes_on_the_results": {"notes": ["VASP then ran HSE06 on five of the defect's structures and on the perfect cell, with the atoms held. Those are the states that were stable in r²SCAN or might become so, and the hybrid hasn't tested any other charge. The valence-band top is the perfect cell's highest level, moved by r²SCAN's step from its k-point to the true top, and the gap of 1.9 eV is HSE06's by our DFT code. These values leave out spin–orbit coupling, which hardly changes the ground state's gap.", "As the Fermi level rises through the gap, the defect's charge goes from +2 to 0. (+2/0) lies 0.41 eV above the valence-band top and 1.45 eV below the conduction-band bottom. It takes more than one electron at once (negative U), and there the charge +1 lies 0.47 eV higher. No negative state was found to be stable in the gap (though the crossing (0/−2) lies only 0.04 eV inside the conduction band).", "Counting from the valence-band top, the study from r²SCAN+rVV10's energies, in the same gap, has (+2/0) at 0.39 eV; (0/−2) at 1.82 eV.", "At a charge of 0, it has 1 S at 2.08 Å and 1 Hf at 2.50 Å, and one S atom has moved 1.1 Å away from it. At a charge of +2, it has 2 S at 2.03 to 2.16 Å.", "At a charge of +2 at least one starting structure didn't settle, or rearranged the whole cell, and is left out.", "The remaining notes are on the crystal's structure and ground state.", "The crystal's relaxation began in space group P-3m1 with 9 atoms in the primitive cell, and ended within 0.03 Å of a smaller cell in that group.", "Only estimates put some other structures of this formula higher, so one may still be lower. They rest on stored DFT results in our DFT code's r²SCAN, shifted by a fit to the scale of our DFT code's r²SCAN+rVV10. Only the shift depends on structures that a learned potential relaxed."]}, "run_times": {"this_property": ["Our DFT code, r²SCAN single point, 2 runs (3 atoms): 4 s (196 k-points) and 5 s (700 k-points) on 4 vCPUs (AMD EPYC).", "Our DFT code, r²SCAN single point with band energies, 3 runs (3 atoms): from 6 s (196 k-points, bands at 119 k-points) to 6 s (320 k-points, bands at 4 k-points) on 4 vCPUs (AMD EPYC), summing to 18 s.", "Our DFT code, HSE06 single point with band energies (3 atoms, 288 k-points, bands at 4 k-points): 49 s on 16 vCPUs (Intel Xeon).", "Our DFT code, r²SCAN DFPT Γ-point phonons, permittivity and Born charges with their ground state (3 atoms, 288 k-points, further k-points of its own for the field's response): 27 s on 4 vCPUs (AMD EPYC).", "pydefect, finite-size charge corrections, 21 runs: 2 to 4 s each on 4 vCPUs, summing to 51 s.", "Its runs, timed or not, include those on the perfect crystal, and the semilocal search for the defect's structures."]}}